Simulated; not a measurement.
{"formula": "Tl2ThU3O12", "space_group": "R-3m", "property": "refractive index and optical absorption", "method": {"name": "r²SCAN by independent particles, moved to HSE06's gap, without excitons, local fields, phonons or spin–orbit coupling", "program": "dft", "known_error": "In our tests on 54 crystals with direct gaps over 1.2 eV, it missed the refractive index measured below the gap by 3% on average, while Abbe numbers were about a quarter too high, and absorption near the edge was often only half the measured."}, "notes": ["With an empty 5f shell, the real absorption can begin far under HSE06's gap. UO₃'s begins about 1 eV under it (Wei et al., Chem. Sci. 16, 6744, 2025), and uranyl salts absorb from 2.5 eV (Skrodzki et al., Sci. Rep. 8, 11629, 2018), though our HSE06 gives UO₂F₂ a gap of 5.0 eV. If p, d or f levels of Tl and uranium form a band edge, spin–orbit coupling mixes them, which can brighten a weak or forbidden transition, though not one that parity forbids, and can shrink the spread between polarisations. r²SCAN misplaces the f levels of uranium, so the transitions from or to them are unreliable.", "The onsets share the error of HSE06's gap. In our three tests on gaps that end in an empty f level, HSE06 without spin–orbit coupling lay 0 to 1.1 eV above the measured optical gap.", "Coordinates of k are in the reciprocal axes of the conventional cell.", "The remaining notes are on the crystal's structure and ground state.", "Where empty 5f levels set the gap, that in r²SCAN can be far narrower than a hybrid functional's, and we haven't tested it against measurement.", "With spin–orbit coupling a gap in r²SCAN is usually too narrow, so it needn't be nearer the real one than the gap without."], "caution": "Some of these results are doubtful; see the notes after them.", "structure": {"cell": {"a": 8.077, "c": 19.759}, "sites": [["Tl", "6c", 0, 0, 0.3132], ["Th", "3a", 0, 0, 0], ["U", "9d", 0.5, 0, 0.5], ["O", "18h", 0.1182, 0.8818, 0.187], ["O", "18h", 0.1353, 0.8647, 0.9327]], "relaxed_in": "r²SCAN", "starting_structure": "a calculated one from the Alexandria database"}, "values": {"refractive_index_at_long_wavelengths": 1.98, "electronic_permittivity": 3.91, "refractive_index_at_589_nm": 2.04, "birefringence_at_long_wavelengths": 0.012, "birefringence_at_589_nm": 0.0, "abbe_number": 22, "onset_of_direct_absorption_at_1_per_μm_eV": 4.1, "onset_above_band_gap_eV": 0.36, "onset_of_direct_absorption_at_10_per_μm_eV": 4.42, "direct_absorption_at_589_nm_per_μm": 0, "efficiency_of_an_ideal_solar_cell_0.5_μm_thick_by_direct_absorption_percent": 0.0}, "ground_state": {"method": "r²SCAN", "program": "dft", "energy_above_hull_meV_per_atom": 77, "magnetic_order": "none"}, "notes_on_the_results": {"notes": ["Every transition is moved up by 1.58 eV, which makes the least direct gap 3.84 eV, as in HSE06. The band gap in HSE06 is 3.74 eV, and without phonons nothing is absorbed between the two.", "The transition across r²SCAN's least direct gap, at the zone-boundary point k = (0.5, 0, 0.5), is forbidden or nearly so: its Kane energy 2|p|²/m is under 0.01 eV. No transition at that point up to 3.0 eV higher has a mean Kane energy of 1 eV.", "Some polarisation reaches 1 per μm at 4.05 eV, and at 4.40 eV all of them do, a spread of 0.35 eV. By axis, it is first reached at 4.05 eV across c and 4.40 eV along c.", "Up to 11 eV, the mean ε₂, smoothed by 0.1 eV, has peaks of 3.2 at 4.9 eV and 6.2 at 8.3 eV.", "Spin–orbit coupling, which is left out, narrows the least direct gap by 0.50 eV, and may move the onsets by as much."]}, "run_times": {"this_property": ["HSE06 single point with band energies (18 atoms, 3×3×3 k-mesh, bands at 3 k-points): 88 s on 16 vCPUs (Intel Xeon).", "r²SCAN single point with independent-particle optics (18 atoms, 4×4×4 k-mesh, 195 bands, k·p interpolation between the k-points): 3.0 min on 4 vCPUs (Intel Xeon).", "r²SCAN single point with independent-particle optics (18 atoms, 4×4×4 k-mesh, 1 k-point for the optics, 78 empty bands): 56 s on 4 vCPUs (Intel Xeon).", "Together these used 39 vCPU-minutes."]}}